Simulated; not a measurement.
{"formula": "C6H6NO8PrS", "space_group": "P-1", "property": "band gap under pressure", "method": {"name": "r²SCAN+rVV10, from cells of slightly less and more volume with the shape and atoms relaxed, at 0 K", "program": "our DFT code", "known_error": "In our tests of r²SCAN on nine mostly stiff crystals without moments, the gap's dE/d ln V was on average 1.0 eV from the measured one and its dE/dP 7 meV per GPa, though a soft crystal's error per GPa can be many times that; none of those tests used our PAW files with 4f in the core."}, "notes": ["With 4f held in the core, the band edges are those of the other electrons, and the real crystal may have a 4f level between them.", "The remaining notes are on the crystal's structure and ground state.", "Pr is calculated as trivalent, with its 4f electrons held in the core, so their moment and levels are left out. Its PAW file is pslibrary's, regenerated with an added f projector that was set by agreement with VASP.", "Pr's filled 4f level can really lie above the anions' bands, and narrow the gap greatly.", "The gap in r²SCAN+rVV10 is usually too narrow, unless a real 4f level lies inside it."], "caution": "Some of these results are doubtful; see the notes after them.", "structure": {"cell": {"a": 6.567, "b": 7.254, "c": 10.306, "alpha": 102.79, "beta": 93.67, "gamma": 91.84}, "sites": [["N", "2i", 0.1988, 0.1272, 0.1465], ["H", "2i", 0.1448, 0.4608, 0.7225], ["H", "2i", 0.1831, 0.8448, 0.1509], ["H", "2i", 0.2227, 0.407, 0.1376], ["H", "2i", 0.3112, 0.6104, 0.6977], ["H", "2i", 0.2946, 0.3261, 0.892], ["H", "2i", 0.2694, 0.7414, 0.9112], ["Pr", "2i", 0.3314, 0.2338, 0.4857], ["C", "2i", 0.2135, 0.9423, 0.0878], ["C", "2i", 0.2351, 0.2646, 0.0795], ["C", "2i", 0.2585, 0.8903, 0.9562], ["C", "2i", 0.273, 0.2165, 0.9469], ["C", "2i", 0.2838, 0.027, 0.8822], ["C", "2i", 0.3238, 0.9807, 0.7374], ["O", "2i", 0.0392, 0.7382, 0.4949], ["O", "2i", 0.1053, 0.6366, 0.262], ["O", "2i", 0.1403, 0.1741, 0.2676], ["O", "2i", 0.2865, 0.4781, 0.7015], ["O", "2i", 0.263, 0.0957, 0.6718], ["O", "2i", 0.3328, 0.8749, 0.4093], ["O", "2i", 0.3377, 0.5597, 0.4344], ["O", "2i", 0.4208, 0.8338, 0.6939], ["S", "2i", 0.1956, 0.7019, 0.3983]], "relaxed_in": "r²SCAN+rVV10", "starting_structure": "a measured one from the Crystallography Open Database"}, "values": {"gap_slope_with_pressure_meV_per_GPa": null, "gap_slope_with_log_volume_eV": null, "least_direct_gap_slope_with_log_volume_eV": -0.61, "hydrostatic_bulk_modulus_GPa": 38.9}, "ground_state": {"method": "r²SCAN+rVV10", "program": "our DFT code", "energy_above_hull_meV_per_atom": 206, "band_gap_eV": 3.26, "magnetic_order_without_4f_moments": "none"}, "notes_on_the_results": {"notes": ["With 2% less and more volume (steps of 0.02 in ln V), and the shape and atoms relaxed, the pressure changes by +0.81 and −0.75 GPa, which is a bulk modulus of 38.9 GPa. Each 1% of volume changes a by 0.31%, b by 0.31% and c by 0.30%, and the angles too.", "The r²SCAN+rVV10 gap changes by +1 meV when squeezed and by −13 meV when stretched. Those make no single slope. The squeezed side alone gives a dE/d ln V of −0.03 eV and the stretched side −0.67, and neither counts as a result.", "The least direct gap changes by +12 meV when squeezed and by −12 meV when stretched, so its dE/d ln V is −0.61 eV and its dE/dP is 15.8 meV per GPa.", "A slope of under 1 eV in the volume is within the method's error, so even its sign is unsure."]}, "run_times": {"this_property": ["Our DFT code, r²SCAN+rVV10 relaxation in a fixed cell, 11 runs (46 atoms, 90 k-points): from 54 s (5 steps) to 2.5 min (8 steps) on 16 vCPUs (Intel Xeon), summing to 16 min.", "Our DFT code, r²SCAN+rVV10 single point with band energies, 3 runs (46 atoms, 24 k-points, bands at 54 k-points): 22 to 25 s each on 16 vCPUs (Intel Xeon), summing to 70 s.", "Together these used 4.7 vCPU-hours."]}}